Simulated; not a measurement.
{"formula": "Mg4Pt7Si6", "space_group": "Im-3m", "property": "electric field gradients and quadrupole couplings", "method": {"name": "r²SCAN", "program": "dft", "known_error": "These runs use's own PAW data, which differ from the ground state's."}, "notes": ["The gradients are for atoms at rest. Vzz is the tensor's principal value of largest size. A coupling is the size of eQVzz/h, for the isotope's tabulated quadrupole moment Q (Stone, IAEA, INDC(NDS)-0833, 2021). A site's number counts its element's sites in the structure's order.", "Spin–orbit coupling is left out, which can move the gradients at and beside Pt. In our tests it moved some heavy elements' by next to nothing, and Bi's in Bi₂Se₃ by over half."], "caution": "Some of these results are doubtful; see the notes after them.", "values": {"sites": {"Mg": {"Vzz_1e21_V_per_m2": 3.15, "asymmetry": 0.0, "isotope": "25Mg", "quadrupole_coupling_size_MHz": 15.1, "highest_NQR_line_MHz": 4.54}, "Pt1": {"Vzz_1e21_V_per_m2": 0.0}, "Pt2": {"Vzz_1e21_V_per_m2": 0.5, "asymmetry": 0.0, "Vzz_axis": "along ⟨100⟩"}, "Si": {"Vzz_1e21_V_per_m2": -0.5, "asymmetry": 0.0}}}, "structure": {"cell": {"a": 8.046}, "sites": [["Mg", "8c", 0.25, 0.25, 0.25], ["Pt", "2a", 0, 0, 0], ["Pt", "12d", 0.25, 0, 0.5], ["Si", "12e", 0.3192, 0, 0]], "relaxed_in": "r²SCAN", "starting_structure": "a guess, made by putting other elements into another crystal's structure, and relaxing or resizing it with learned potentials"}, "ground_state": {"method": "r²SCAN", "program": "dft", "energy_above_hull_meV_per_atom": 0, "magnetic_order": "none"}, "notes_on_the_results": {"notes": ["By Löwdin's projections in the DFT code, Pt2's d orbitals hold 9.06 electrons, and dxy + dx²−y² − (dxz + dyz)/2 − dz² is +0.20, with z along the axis of Vzz. These counts move charge from anions to cations, so they compare only between sites with like neighbours, and to about 0.03 electron. A positive imbalance makes Vzz more positive, but uneven p orbitals, which aren't counted, often outweigh it.", "The gradient at Pt2 is what is left of large parts that cancel.", "At Mg and Si, a coarser mesh of k-points may change the gradient by up to a quarter, or by 0.04 × 10²¹ V/m² where it is small.", "We haven't compared a gradient at Pt2 with measurement, so the known error doesn't cover it."]}, "run_times": {"this_property": ["r²SCAN single point with electric field gradients (17 atoms, 9×9×9 k-mesh): 25 s on 4 vCPUs (Intel Xeon).", "r²SCAN single point with electric field gradients on a coarser k-mesh as a check (17 atoms, 7×7×7 k-mesh): 17 s on 4 vCPUs (Intel Xeon).", "r²SCAN single point (17 atoms, 7×7×7 k-mesh): 17 s on 4 vCPUs (AMD EPYC).", "Together these used 3.9 vCPU-minutes."]}}